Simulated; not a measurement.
{"formula": "Ti3V3Sn2", "space_group": "Pmm2", "property": "Mössbauer parameters", "of": {"nucleus": "119Sn"}, "method": {"name": "r²SCAN", "program": "dft", "known_error": "In our tests its isomer shifts missed 27 measured ones by 0.12 mm/s on average, and its splittings were typically a quarter off, and too large for tin(II)."}, "notes": ["The parameters are for atoms at rest. Velocities are for the γ ray of 23.87 keV. The splitting has the sign of eQVzz, for the excited level's tabulated quadrupole moment Q of −132 mb (Stone, IAEA, INDC(NDS)-0833, 2021). A site's number counts its element's sites in the structure's order.", "The hyperfine field rests on the calculated magnetic order, leaves out its orbital and dipolar parts, and isn't given as a value. At Sb in Pd₂MnSb it was 15% too large (Phys. Rev. C 13, OSTI 7362589).", "The isomer shift is against CaSnO₃ or SnO₂, from the density at the nucleus by a straight line that is fitted to the measured shifts of 27 sites. How well it ranks similar crystals hasn't been tested.", "Spin–orbit coupling is left out, which can move the gradients at and beside Sn. In our tests it moved some heavy elements' by next to nothing, and Bi's in Bi₂Se₃ by over half.", "The gradients are those of the magnetic state, whose order, uneven filling of the orbitals or slight distortion can give a site a gradient or an asymmetry that the structure's symmetry forbids.", "The remaining notes are on the crystal's structure and ground state.", "r²SCAN can give a metal moments that are too large, or that the real one lacks, and can choose the wrong order.", "r²SCAN's large moments on V made several metals' volumes over 5% too large in our tests."], "caution": "The crystal's structure or ground state is in some doubt; see the notes after the results.", "values": {"sites": {"Sn1": {"isomer_shift_mm_per_s": 1.46, "quadrupole_splitting_mm_per_s": -0.28, "Vzz_1e21_V_per_m2": 3.22, "asymmetry": 0.61, "Vzz_axis": "along c", "contact_hyperfine_field_T": null}, "Sn2": {"isomer_shift_mm_per_s": 1.47, "quadrupole_splitting_mm_per_s": 0.26, "Vzz_1e21_V_per_m2": -3.09, "asymmetry": 0.05, "Vzz_axis": "along c", "contact_hyperfine_field_T": null}}, "mean_isomer_shift_mm_per_s": 1.47}, "structure": {"cell": {"a": 5.14, "b": 5.111, "c": 5.159}, "sites": [["Ti", "1a", 0, 0, 0], ["Ti", "2h", 0.5, 0.2485, 0.2523], ["V", "1a", 0, 0, 0.5035], ["V", "2f", 0.2475, 0.5, 0.758], ["Sn", "1b", 0, 0.5, 0.2602], ["Sn", "1c", 0.5, 0, 0.7507]], "relaxed_in": "r²SCAN", "starting_structure": "a calculated one from the Open Quantum Materials Database"}, "ground_state": {"method": "r²SCAN", "program": "dft", "energy_above_hull_meV_per_atom": 91, "magnetic_order": "antiferromagnetic"}, "notes_on_the_results": {"notes": ["At Sn1 the calculation gives a contact hyperfine field of zero.", "At Sn2 the calculation gives a contact hyperfine field of size 12.6 T.", "By Löwdin's projections, Sn1's valence shell holds 1.35 s and 3.47 p electrons, of which the p orbital along the axis of Vzz holds 1.15 electrons, and the two across it 1.16 each on average; Sn2's valence shell holds 1.35 s and 3.48 p electrons, of which the p orbital along the axis of Vzz holds 1.17 electrons, and the two across it 1.16 each on average. These counts move charge from anions to cations, so they compare only between sites with like neighbours, and to about 0.03 electron. In our tests an imbalance of under 0.2 electron followed the gradient poorly. In a few test crystals an s electron was worth about +3.6 mm/s of shift, and a p electron −0.4.", "The remaining notes are on the crystal's structure and ground state.", "In its magnetic order, a distortion strains the crystal by up to 1.7% and shifts atoms by up to 0.05 Å, which is averaged out in the structure that is given."]}, "run_times": {"this_property": ["r²SCAN single point with electric field gradients, 2 runs (16 atoms, spin-polarised): 1.8 min (800 k-points) and 4.0 min (350 k-points) on 16 vCPUs.", "r²SCAN single point (16 atoms, 350 k-points, spin-polarised): 61 s on 16 vCPUs (AMD EPYC).", "Together these used 1.8 vCPU-hours."]}}